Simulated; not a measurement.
{"formula": "Mg2PdSn", "space_group": "Pmmn", "property": "Bader charges", "method": {"name": "r²SCAN, with Bader's analysis of the density", "program": "our DFT code", "known_error": "In our tests on over 100 crystals, our DFT code's and VASP's mean charges of an element differed by 0.01 e in the median, and by about 0.3 e at most, in perchlorates, where our DFT code's match a calculation with all the electrons."}, "notes": ["A Bader charge is not an oxidation state: in a salt it's usually smaller, and in an alloy it also counts how the atoms share the space.", "Our own script averages the atoms' charges, and gives any maximum of the density on a bond between two like atoms of a non-metal or metalloid to those atoms.", "Electrons between the atoms, as in an electride, count as an atom's unless the density has a maximum there.", "The values leave out spin–orbit coupling."], "structure": {"origin_choice": 2, "cell": {"a": 4.757, "b": 6.025, "c": 5.209}, "sites": [["Mg", "4e", 0.25, 0.5012, 0.1707], ["Pd", "2a", 0.25, 0.25, 0.6817], ["Sn", "2b", 0.25, 0.75, 0.6532]], "relaxed_in": "r²SCAN", "starting_structure": "a calculated one from the Alexandria database"}, "values": {"mean_charges_e": {"Mg": 1.56, "Pd": -1.77, "Sn": -1.35}, "mean_basin_volumes_Å3": {"Mg": 6.3, "Pd": 29.5, "Sn": 32.5}}, "ground_state": {"method": "r²SCAN", "program": "our DFT code", "energy_above_hull_meV_per_atom": 73, "magnetic_order": "none"}, "run_times": {"this_property": ["Our DFT code, r²SCAN single point with Bader charges (8 atoms, 588 k-points): 38 s on 4 vCPUs (Intel Xeon)."]}}